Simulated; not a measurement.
{"conductor": "AuAl2 (fluorite)", "grain_boundary": "asymmetric 48.9° boundary (1 -4 0)/(-10 -2 7) (Σ51)", "series": ["Asymmetric high-angle grain boundaries in AuAl2 (fluorite)", "The asymmetric 48.9° boundary (1 -4 0)/(-10 -2 7) (Σ51) in cubic conductors"], "method_of_the_energies": "Plane-wave PAW DFT in our DFT code, at 0 K, without vibrations or spin–orbit coupling. The periodic cell has 393 atoms, and two boundaries about 16 Å apart, which an inversion makes alike. r²SCAN relaxed its atoms (to 0.015 eV/Å, on a coarser mesh, and without the program's test for saddles) and its third vector. The energies are single points on a mesh of 10 k-points in the whole zone, in a single layer along the normal, with a Gaussian smearing of 0.15 eV extrapolated to none, and with the search for lower electronic states on. Those in PBEsol and RPBE are on r²SCAN's structures, scaled evenly to each method's own bulk volume. The plane waves fade out smoothly around 450 eV in r²SCAN, 450 eV in PBEsol and 450 eV in RPBE. The boundary's energy is the excess over the perfect crystal, on the same k-points in the plane, so that much of their error cancels.", "method_of_the_resistance": "Landauer transmission at zero bias between two semi-infinite perfect crystals, from plane-wave PAW DFT in our DFT code, in r²SCAN, PBEsol, LAK (the meta-GGA of Lebeda, Aschebrock and Kümmel) and PBEsol+SOC (with spin–orbit coupling), all on one structure. The junction's potential comes from a slab of 568 atoms, with about 15 Å or more of each crystal, k-points that span 38 Å or more, a Gaussian smearing of 0.1 eV and no search for lower electronic states. Each crystal's potential comes from a bulk run of its own. The plane waves fade out smoothly around 420 eV in r²SCAN, 330 eV in PBEsol, 570 eV in LAK and 330 eV in PBEsol+SOC. The conductance per area, G, is averaged over the electrons' energies at 300 K, with the atoms at rest, and is summed over 34 inequivalent k-points in r²SCAN, on a fixed mesh of 8×8. With G₁ and G₂ the perfect crystals' ballistic conductances, the specific resistance is 1/G − (1/G₁ + 1/G₂)/2, a formula that takes the arriving electrons' directions to be randomised. 1 fΩ m² is 10⁻¹⁵ Ω m². The junction is one boundary of the periodic cell, cut midway to the next on each side, and not relaxed again. The program's second, refined self-consistent run was left out.", "structure_found_by": "Learned potentials only proposed the structures. 4 independent searches, and one more from their best, made 9,058 trials on the learned NEP89 and PET-MAD-XS, many with annealing, that varied the grains' slide and the boundary's number of atoms, and exchanged unlike atoms, at the crystal's own composition. The learned PET-MAD ranked the best, and another learned potential annealed the lowest again. r²SCAN relaxed 25 candidates, and this is the lowest that ended soundly, as the relaxation's mesh ranked them. No larger repeat was tried, and the search kept the boundary to a layer about 10 Å thick.", "tests": "These tests began from our usual meshes, which have a single layer of k-points along the normal. We tested one randomly drawn high-angle boundary in each of nine conductors, in r²SCAN. Grains about 1.7 times as thick changed the energy by at most 3%. Outside MoSi2, they changed the resistance by 4% in Cu and by under 2% in the rest. In six, 18 Å of each crystal in place of 11, and a finer sum over k-points, each changed the resistance by under 1%. MoSi2's changed by 7% with a longer slab and by 2% with a finer sum. Searches twice as long, from other seeds, changed the energy by at most 1.9% for eight boundaries in elemental metals and eight in compounds, but two of their resistances by 5 and 9%. For one boundary each in CoAl, RhAl, IrAl, NiSi and NiSi2, 22 Å of each crystal in place of 15 changed the resistance by at most 0.4%, though a crystal's potential had strayed by up to 0.5 eV. On 15 ordered grain boundaries in 11 conductors, 25 Å of each crystal in the slab changed the resistance by at most 0.5%. As a second code, SIESTA with TBtrans repeated 21 of our smaller general boundaries and faults in PBEsol, on the same structures and by the same formula. Of those, 9 had guests, and all were drawn at random. Our DFT code's whole resistance differed from SIESTA's by a median 0.9%, and by at most 19%.", "lab_check": "We found no usable measurement of the resistance of a boundary or fault in such a compound. On elemental metals' clean boundaries this method missed its lab check, as in earlier studies, since real polycrystals resisted up to several times as much. These energies haven't been compared with measurements.", "geometry": {"chosen": "At random, from the boundaries with unlike planes on the two sides that fit a small periodic cell, are turned by over 15° and lie over 10° from a symmetric one, leaving out those near Σ3 to Σ11. It stands for a general boundary, but isn't a draw from a real film's.", "lower grain": {"plane": "(1 -4 0)", "along_x": "[4 1 -3]"}, "upper grain": {"plane": "(-10 -2 7)", "along_x": "[1 -5 0]"}, "disorientation_deg": 48.9, "that_smallest_equivalent_rotation's_axis_from_the_boundary's_normal_deg": 46, "sigma": 51, "largest_strain_of_either_grain_in_the_plane_percent": 0.0, "r²SCAN_lattice_constants_A": [6.012, 6.012, 6.012]}, "energy_J_m2": {"r²SCAN": 1.1, "PBEsol": 1.0, "RPBE": 0.87}, "resistance": {"r²SCAN": {"specific_resistance_fOhm_m2": 1.23, "conductance_per_fOhm_m2": 0.3835, "perfect_crystal's_ballistic_conductance_per_fOhm_m2": {"lower grain": 0.733, "upper grain": 0.723}, "percent_of_channels_reflected": {"lower grain": 47.7, "upper grain": 47.0}, "percent_that_must_reflect_for_want_of_a_channel_at_the_same_wavevector_of_this_cell": {"lower grain": 4.0, "upper grain": 3.0}, "change_in_the_resistance_on_every_other_k_point_percent": 0.3}, "PBEsol": {"specific_resistance_fOhm_m2": 1.17, "conductance_per_fOhm_m2": 0.3953, "perfect_crystal's_ballistic_conductance_per_fOhm_m2": {"lower grain": 0.741, "upper grain": 0.731}, "percent_of_channels_reflected": {"lower grain": 46.7, "upper grain": 45.9}, "percent_that_must_reflect_for_want_of_a_channel_at_the_same_wavevector_of_this_cell": {"lower grain": 4.0, "upper grain": 3.0}, "change_in_the_resistance_on_every_other_k_point_percent": 0.6}, "LAK": {"specific_resistance_fOhm_m2": 1.24, "conductance_per_fOhm_m2": 0.3825, "perfect_crystal's_ballistic_conductance_per_fOhm_m2": {"lower grain": 0.733, "upper grain": 0.724}, "percent_of_channels_reflected": {"lower grain": 47.8, "upper grain": 47.1}, "percent_that_must_reflect_for_want_of_a_channel_at_the_same_wavevector_of_this_cell": {"lower grain": 4.0, "upper grain": 3.0}, "change_in_the_resistance_on_every_other_k_point_percent": 0.1}, "PBEsol+SOC": {"specific_resistance_fOhm_m2": 1.4, "conductance_per_fOhm_m2": 0.3448, "perfect_crystal's_ballistic_conductance_per_fOhm_m2": {"lower grain": 0.664, "upper grain": 0.671}, "percent_of_channels_reflected": {"lower grain": 48.0, "upper grain": 48.6}, "percent_that_must_reflect_for_want_of_a_channel_at_the_same_wavevector_of_this_cell": {"lower grain": 4.0, "upper grain": 5.0}, "change_in_the_resistance_on_every_other_k_point_percent": 1.0}}, "its_range_across_methods_as_percent_of_their_mean": 18.2, "resistivity_that_one_such_boundary_across_a_line_every_10_nm_would_add_uOhm_cm": {"r²SCAN": 12.3, "PBEsol": 11.7, "LAK": 12.4, "PBEsol+SOC": 14.0}, "resistance_over_that_of_a_wall_that_scatters_every_electron_at_random": {"r²SCAN": 0.9, "PBEsol": 0.86, "LAK": 0.9, "PBEsol+SOC": 0.93}, "copper_by_the_same_methods": {"of": "the same boundary", "specific_resistance_fOhm_m2": {"r²SCAN": 0.196, "PBEsol": 0.195, "LAK": 0.204}, "this_one's_over_that": {"r²SCAN": 6.3, "PBEsol": 6.0, "LAK": 6.1}}, "another_form_of_this_boundary": {"about": "In r²SCAN, the highest form on which one of the searches ended, as the relaxation's mesh ranked them.", "energy_J_m2": 1.14, "specific_resistance_fOhm_m2": 1.22}, "the_boundary": {"about": "In r²SCAN, against the perfect crystal with as many atoms. An atom is disturbed if its dozen or so nearest neighbours lie, as a root mean square, over 0.26 Å from their places on either side, where one of the wrong element counts as missing.", "repeat's_area_A2": 223.6, "excess_volume_A3_per_A2": 0.21, "disturbed_atoms_per_nm2": 42.0, "thickness_of_their_layer_A": 8.8, "change_in_pairs_within_2.8_A_per_nm2": {"Al–Al": 7.6, "Al–Au": -13.9, "Au–Au": 0.4}, "shortest_distances_A": {"Al–Al": {"here": 2.57, "in_the_bulk": 3.01}, "Al–Au": {"here": 2.44, "in_the_bulk": 2.6}, "Au–Au": {"here": 2.72, "in_the_bulk": 4.25}}, "roomiest_hole's_distance_to_its_atoms_A": {"here": 2.75, "in_the_bulk": 2.6}}, "structure": {"repeat_in_the_plane_A": [[15.3279, 0.0, 0.0], [4.7163, 14.5843, 0.0]], "lower_crystal": {"fills_the_heights_below_A": -0.182, "vectors_A": [[-3.5372, 4.8614, 0.0], [-11.7907, -4.8614, 0.0], [4.1267, -0.7149, 0.7291]], "atoms_A": [["Al", 13.265, 13.369, 0.0], ["Al", 14.444, 17.944, -2.187], ["Au", 12.675, 11.081, 1.094]]}, "atoms_between_A": [["Al", 3.227, 6.058, -0.025], ["Al", 5.007, 3.601, -0.025], ["Al", 13.27, 13.392, -0.001], ["Al", 6.774, 1.192, 0.001], ["Al", 16.817, 8.526, 0.025], ["Al", 15.037, 10.984, 0.025], ["Au", 15.616, 2.054, 0.364], ["Au", 12.103, 6.935, 0.374], ["Au", 8.555, 11.83, 0.385], ["Al", 7.338, 5.339, 0.673], ["Al", 9.12, 2.87, 0.684], ["Al", 3.809, 10.252, 0.729], ["Al", 5.596, 7.779, 0.732], ["Al", 17.391, 12.683, 0.734], ["Al", 10.897, 0.48, 0.735], ["Au", 16.207, 6.214, 1.075], ["Au", 4.417, 1.339, 1.124], ["Au", 12.698, 11.129, 1.146], ["Al", 11.49, 4.627, 1.423], ["Al", 9.723, 7.068, 1.424], ["Al", 7.931, 9.529, 1.428], ["Al", 13.257, 2.191, 1.446], ["Al", 6.194, 11.972, 1.481], ["Al", 19.753, 14.361, 1.49], ["Au", 4.99, 5.462, 1.783], ["Au", 16.787, 10.413, 1.859], ["Au", 8.536, 0.62, 1.863], ["Al", 12.078, 8.82, 2.168], ["Al", 15.596, 3.931, 2.171], ["Al", 2.053, 1.485, 2.182], ["Al", 13.857, 6.344, 2.183], ["Al", 10.328, 11.26, 2.213], ["Al", 8.569, 13.644, 2.244], ["Au", 9.121, 4.743, 2.452], ["Au", 5.575, 9.667, 2.537], ["Au", 17.384, 14.499, 2.579], ["Al", 16.178, 8.094, 2.862], ["Al", 2.637, 5.637, 2.887], ["Al", 4.388, 3.205, 2.928], ["Al", 6.185, 0.778, 2.937], ["Al", 14.451, 10.571, 2.999], ["Al", 12.688, 12.938, 3.015], ["Au", 9.708, 8.954, 3.222], ["Au", 13.241, 4.059, 3.274], ["Au", 6.217, 13.807, 3.334], ["Al", 4.95, 7.355, 3.554], ["Al", 6.769, 4.86, 3.566], ["Al", 3.242, 9.825, 3.645], ["Al", 8.513, 2.508, 3.655], ["Al", 10.31, 0.078, 3.666], ["Al", 16.808, 12.238, 3.753], ["Au", 13.841, 8.234, 3.987], ["Au", 2.018, 3.352, 4.009], ["Au", 10.333, 13.064, 4.115], ["Al", 9.075, 6.638, 4.203], ["Al", 7.359, 9.074, 4.298], ["Al", 10.849, 4.186, 4.31], ["Al", 12.631, 1.783, 4.344], ["Al", 5.588, 11.519, 4.373], ["Al", 19.154, 13.874, 4.399], ["Au", 2.598, 7.542, 4.672], ["Au", 6.176, 2.654, 4.788], ["Au", 14.47, 12.42, 4.897], ["Al", 11.486, 8.392, 5.013], ["Al", 13.222, 5.929, 5.053], ["Al", 9.741, 10.765, 5.074], ["Al", 14.988, 3.531, 5.114], ["Al", 1.536, 1.066, 5.14], ["Al", 7.934, 13.268, 5.263], ["Au", 6.728, 6.731, 5.312], ["Au", 10.227, 1.957, 5.506], ["Au", 18.613, 11.623, 5.555], ["Al", 1.832, 5.277, 5.736], ["Al", 5.558, 0.407, 5.748], ["Al", 15.537, 7.63, 5.792], ["Al", 13.864, 10.104, 5.845], ["Al", 3.778, 2.785, 5.855], ["Au", 10.809, 6.086, 6.017], ["Au", 14.467, 1.208, 6.085], ["Al", 12.111, 12.616, 6.107], ["Au", 7.396, 10.928, 6.119], ["Al", 4.462, 7.12, 6.447], ["Al", 17.928, 9.327, 6.541], ["Al", 6.091, 4.508, 6.588], ["Al", 14.867, 14.227, 6.657], ["Al", 7.901, 1.732, 6.78], ["Au", 11.499, 10.187, 6.877], ["Al", 16.363, 11.83, 6.887], ["Au", 14.87, 5.286, 7.069], ["Al", 7.374, 8.481, 7.078], ["Al", 12.153, 1.541, 7.12], ["Al", 8.464, 6.006, 7.122], ["Au", 3.373, 0.563, 7.133], ["Au", 3.611, 4.808, 7.344], ["Al", 10.426, 3.85, 7.374], ["Al", 10.042, 8.112, 7.494], ["Au", 15.548, 9.466, 7.64], ["Al", 12.596, 6.399, 7.794], ["Al", 0.933, 0.922, 7.878], ["Al", 4.374, 11.183, 7.884], ["Au", 6.275, 12.969, 7.891], ["Al", 10.804, 14.503, 8.219], ["Au", 7.948, 3.771, 8.311], ["Al", 16.185, 7.072, 8.423], ["Al", 12.917, 3.754, 8.588], ["Au", 5.33, 8.794, 8.61], ["Al", 7.153, 10.68, 8.662], ["Al", 15.694, 3.433, 8.793], ["Au", 11.959, 12.273, 8.801], ["Al", 13.499, 14.322, 8.826], ["Al", 16.595, 13.961, 8.915], ["Al", 3.801, 6.805, 9.018], ["Al", 3.127, 2.739, 9.036], ["Au", 13.869, 1.317, 9.05], ["Al", 10.254, 10.38, 9.14], ["Al", 13.413, 10.015, 9.199], ["Al", 6.769, 6.645, 9.316], ["Au", 5.195, 4.603, 9.548], ["Au", 11.534, 8.121, 9.581], ["Al", 19.687, 13.588, 9.595], ["Au", 17.835, 11.777, 9.673], ["Al", 9.576, 6.303, 9.75], ["Al", 6.284, 2.335, 9.882], ["Au", 4.367, 0.582, 9.984], ["Al", 16.2, 9.762, 10.053], ["Al", 7.334, 13.26, 10.216], ["Au", 10.781, 4.041, 10.243], ["Al", 9.034, 2.182, 10.351], ["Al", 12.538, 5.907, 10.369], ["Al", 3.669, 9.496, 10.432], ["Al", 10.227, 12.877, 10.655], ["Au", 17.323, 7.457, 10.661], ["Al", 15.55, 5.567, 10.728], ["Au", 8.442, 10.963, 10.805], ["Al", 12.013, 1.799, 10.834], ["Au", 14.922, 14.506, 10.933], ["Al", 6.628, 9.08, 10.963], ["Al", 13.156, 12.503, 11.077], ["Au", 1.441, 3.366, 11.185], ["Al", 3.267, 5.178, 11.219], ["Al", 14.978, 1.467, 11.368], ["Al", 9.694, 8.745, 11.442], ["Al", 16.091, 12.286, 11.567], ["Au", 7.889, 6.907, 11.603], ["Au", 14.377, 10.334, 11.736], ["Al", 6.201, 4.943, 11.806], ["Al", 2.578, 1.139, 11.818], ["Al", 12.634, 8.451, 11.891], ["Au", 5.513, 13.795, 11.947], ["Al", 19.049, 11.932, 12.053], ["Al", 9.062, 4.628, 12.151], ["Au", 7.334, 2.651, 12.269], ["Al", 5.517, 0.789, 12.338], ["Al", 15.519, 8.093, 12.409], ["Au", 13.785, 6.146, 12.508], ["Al", 11.976, 4.231, 12.629], ["Al", 6.677, 11.566, 12.629], ["Au", 4.866, 9.699, 12.732], ["Al", 8.486, 0.416, 12.846], ["Al", 3.179, 7.736, 12.93], ["Au", 11.408, 13.141, 12.93], ["Al", 14.98, 3.892, 13.08], ["Al", 9.641, 11.225, 13.106], ["Au", 13.183, 2.025, 13.161], ["Al", 11.401, 0.141, 13.271], ["Al", 6.082, 7.454, 13.376], ["Au", 4.362, 5.499, 13.519], ["Al", 12.597, 10.913, 13.548], ["Al", 2.587, 3.582, 13.551], ["Au", 10.854, 8.996, 13.721], ["Al", 19.09, 14.386, 13.801], ["Al", 9.076, 7.089, 13.878], ["Au", 17.291, 12.489, 13.883], ["Al", 15.54, 10.569, 14.055], ["Al", 5.534, 3.242, 14.086], ["Au", 3.744, 1.352, 14.158], ["Al", 6.683, 14.04, 14.275], ["Al", 11.994, 6.743, 14.315], ["Au", 10.234, 4.831, 14.44], ["Al", 18.449, 10.255, 14.571], ["Al", 8.483, 2.917, 14.582], ["Au", 16.703, 8.323, 14.688], ["Al", 9.642, 13.702, 14.775], ["Al", 14.976, 6.379, 14.799], ["Au", 7.867, 11.808, 14.926], ["Al", 11.428, 2.584, 15.022], ["Al", 6.084, 9.912, 15.036], ["Au", 9.662, 0.681, 15.155], ["Al", 12.579, 13.377, 15.262], ["Al", 2.561, 6.073, 15.29], ["Au", 16.151, 4.135, 15.382], ["Al", 14.359, 2.243, 15.498], ["Al", 9.055, 9.572, 15.519], ["Au", 7.274, 7.678, 15.66], ["Al", 15.547, 13.042, 15.764], ["Al", 5.553, 5.729, 15.791], ["Au", 13.764, 11.145, 15.863], ["Al", 12.021, 9.209, 16.015], ["Al", 1.994, 1.906, 16.031], ["Au", 0.212, 0.02, 16.128]], "upper_crystal": {"fills_the_heights_above_A": 16.189, "vectors_A": [[15.3279, 0.0, 0.0], [4.7163, 14.5843, 0.0], [6.4849, 3.4793, 0.243]], "atoms_A": [["Al", -0.967, 2.26, 15.521], ["Al", -3.325, 6.74, 14.306], ["Au", 0.212, 0.02, 16.128]]}}, "run_times": ["r²SCAN relaxation of the bulk, in our DFT code (3 atoms): 7 s on 16 vCPUs (Intel Xeon).", "search for the boundary's low forms, on the learned potentials NEP89, PET-MAD-XS and PET-MAD, 5 runs: 9,173 to 9,315 s each on 32 vCPUs (AMD EPYC, Intel Xeon).", "anneals by molecular dynamics, and relaxations with a learned potential, and not DFT, 3 runs (393 to 408 atoms): 391 to 536 s each on one shared H100.", "r²SCAN relaxation of a form of the boundary, in our DFT code, 25 runs (387 to 408 atoms): 13 to 24 s each on one H100.", "r²SCAN single points of the grains' perfect crystals, in our DFT code, 2 runs (3 atoms): 7 to 11 s each on one H100.", "r²SCAN single point of the bicrystal, in our DFT code, 2 runs (387 to 393 atoms): 103 to 115 s each on one H100.", "PBEsol relaxation of the bulk, in our DFT code (3 atoms): 28 s on 16 vCPUs (Intel Xeon).", "PBEsol single point of the bicrystal, in our DFT code (393 atoms): 23 s on one H100.", "PBEsol single points of the grains' perfect crystals, in our DFT code (3 atoms): 16 s on one H100.", "RPBE relaxation of the bulk, in our DFT code (3 atoms): 19 s on 16 vCPUs (Intel Xeon).", "RPBE single point of the bicrystal, in our DFT code (393 atoms): 26 s on one H100.", "RPBE single points of the grains' perfect crystals, in our DFT code (3 atoms): 10 s on one H100.", "r²SCAN transmission in our DFT code, 2 runs (565 to 568 atoms): 831 to 858 s each on one H100.", "PBEsol transmission in our DFT code (568 atoms): 487 s on one H100.", "LAK transmission in our DFT code (568 atoms): 1,533 s on one H100.", "PBEsol+SOC transmission in our DFT code (568 atoms): 4,631 s on one H100."]}